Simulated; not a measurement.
{"formula": "Pr5As2O10Cl", "space_group": "C2/m", "property": "band gap under pressure", "method": {"name": "r²SCAN, from cells of slightly less and more volume with the shape and atoms relaxed, at 0 K", "program": "our DFT code", "known_error": "In our tests of r²SCAN on nine mostly stiff crystals without moments, the gap's dE/d ln V was on average 1.0 eV from the measured one and its dE/dP 7 meV per GPa, though a soft crystal's error per GPa can be many times that; none of those tests used our PAW files with 4f in the core."}, "notes": ["With 4f held in the core, the band edges are those of the other electrons, and the real crystal may have a 4f level between them.", "The remaining notes are on the crystal's structure and ground state.", "Pr is calculated as trivalent, with its 4f electrons held in the core, so their moment and levels are left out. Its PAW file is pslibrary's, regenerated with an added f projector that was set by agreement with VASP.", "Pr's filled 4f level can really lie above the anions' bands, and narrow the gap greatly.", "The gap in r²SCAN is usually too narrow, unless a real 4f level lies inside it."], "caution": "Some of these results are doubtful; see the notes after them.", "values": {"gap_slope_with_pressure_meV_per_GPa": 10.0, "gap_slope_with_log_volume_eV": -0.91, "least_direct_gap_slope_with_log_volume_eV": -2.56, "hydrostatic_bulk_modulus_GPa": 91.4}, "structure": {"cell": {"a": 12.607, "b": 5.738, "c": 9.162, "beta": 116.93}, "sites": [["Pr", "2a", 0, 0, 0], ["Pr", "4i", 0.2515, 0, 0.8687], ["Pr", "4i", 0.5023, 0, 0.2944], ["As", "4i", 0.2165, 0, 0.3901], ["O", "4i", 0.3574, 0, 0.3936], ["O", "8j", 0.1197, 0.2539, 0.9158], ["O", "8j", 0.143, 0.2322, 0.2485], ["Cl", "2c", 0, 0, 0.5]], "relaxed_in": "r²SCAN", "starting_structure": "a calculated one from the Materials Project"}, "ground_state": {"method": "r²SCAN", "program": "our DFT code", "energy_above_hull_meV_per_atom": 0, "band_gap_eV": 3.58, "magnetic_order_without_4f_moments": "none"}, "notes_on_the_results": {"notes": ["With 2% less and more volume (steps of 0.02 in ln V), and the shape and atoms relaxed, the pressure changes by +1.89 and −1.76 GPa, which is a bulk modulus of 91.4 GPa. Each 1% of volume changes a by 0.14%, b by 0.32% and c by 0.55%, and the angles too.", "The r²SCAN gap changes by +16 meV when squeezed and by −20 meV when stretched, so dE/d ln V is −0.91 eV and dE/dP is 10.0 meV per GPa.", "The least direct gap changes by +51 meV when squeezed and by −51 meV when stretched, so its dE/d ln V is −2.56 eV and its dE/dP is 28.0 meV per GPa.", "A slope of under 1 eV in the volume is within the method's error, so even its sign is unsure."]}, "run_times": {"this_property": ["Our DFT code, r²SCAN relaxation in a fixed cell, 7 runs (18 atoms, 162 k-points): from 23 s (3 steps) to 45 s (6 steps) on 16 vCPUs (AMD EPYC), summing to 4.1 min.", "Our DFT code, r²SCAN single point with band energies, 3 runs (18 atoms, bands at 48 k-points): from 9 s to 11 s (both of those: 36 k-points) on 16 vCPUs (AMD EPYC), summing to 30 s.", "Together these used 74 vCPU-minutes."]}}